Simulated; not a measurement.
{"formula": "GaTe", "space_group": "C2/m", "property": "the optical frequencies, with the atoms that move in each", "method": {"name": "lattice dynamics at Γ, starting from the crystal as relaxed in RPBE", "program": "our DFT code", "run_in": "RPBE", "as_run": ["Our DFT code calculated the vibrations at Γ by perturbation theory in RPBE, for the relaxed crystal."], "in_general": "The harmonic frequencies at the zone centre of the primitive cell are calculated in the ground state's own method and magnetic order, for a metal or an insulator. They leave out the longitudinal shift, anharmonicity and the rest of the zone, so they can't show that a crystal is stable. Against 15 or more crystals' measurements, r²SCAN's and HSE06's highest frequency was typically 2 or 3% off, more if soft. Our DFT code gives the force constants, or VASP the forces on displaced atoms, from which our own scripts take them. The scripts impose the crystal's symmetry and the acoustic sum rule, and find the modes."}, "notes": ["Our DFT code calculated the vibrations at Γ by perturbation theory in RPBE, for the relaxed crystal."], "caution": "Some of these results are doubtful; see the notes after them.", "structure": {"cell": {"a": 21.957, "b": 4.193, "c": 12.387, "beta": 117.62}, "sites": [["Ga", "4i", 0.06, 0, 0.0868], ["Ga", "4i", 0.2738, 0, 0.6862], ["Ga", "4i", 0.3534, 0, 0.5948], ["Te", "4i", 0.0579, 0, 0.3075], ["Te", "4i", 0.3137, 0, 0.3521], ["Te", "4i", 0.3634, 0, 0.9277]], "relaxed_in": "RPBE", "starting_structure": "a measured one from the Crystallography Open Database"}, "values": {"lowest_optical_vibration_at_Γ_in_cm⁻¹": 37, "highest_vibration_at_Γ_without_the_longitudinal_shift_in_cm⁻¹": 262}, "notes_on_the_results": {"notes": ["Optical vibrations at Γ in cm⁻¹, each with the element that has the largest share of its kinetic energy: 37 (67% Te), 40 (65% Te), 41 (63% Te), 49 (70% Te), 50 (64% Te), 53 (64% Te), 61 (70% Te), 62 (66% Te), 65 (64% Te), 68 (56% Te), 82 (82% Te), 88 (62% Te), 95 (93% Te), 100 (92% Te), 103 (96% Te), 128 (52% Ga), 134 (59% Te), 145 (67% Ga), 145 (58% Ga), 147 (64% Ga), 150 (64% Ga), 151 (64% Ga), 156 (64% Ga), 158 (65% Ga), 160 (72% Ga), 183 (72% Ga), 191 (68% Ga), 196 (77% Ga), 197 (73% Ga), 198 (83% Ga), 242 (96% Ga), 254 (95% Ga), 262 (93% Ga). In a polar crystal these are the transverse frequencies.", "Each element's frequency in cm⁻¹, if one of its atoms moved in every primitive cell, all in step, with the other atoms held, as a root mean square over sites and directions: Ga 162 and Te 105. The root mean square of all the frequencies at Γ, with the three acoustic ones as zero, is 136 cm⁻¹."], "on_the_method": {"caveats": ["Its layers, chains or molecules are all but unbound in this functional, so its volume probably depends on where the relaxation stopped."]}}, "run_times": {"this_calculation": ["Our DFT code, RPBE DFPT Γ-point phonons with their ground state, 2 runs (12 atoms): 26 min (60 k-points) and 28 min (180 k-points) on 16 vCPUs (Intel Xeon)."]}}